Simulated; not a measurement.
{"formula": "SrMg2ZnF8", "space_group": "Cmmm", "property": "orbital make-up of the electronic states", "method": {"name": "r²SCAN, with Löwdin's projections of the states", "program": "our DFT code", "known_error": "In our tests on 61 crystals, our DFT code and VASP agreed within 0.05 eV on a centre and 1 point on a share nine times in ten, but another choice of orbitals often changes a share by 10 to 60% of itself, and typically moves a centre by 0.1 eV, or by 0.3 for an early metal's d and 0.7 for a metal's p."}, "notes": ["Our DFT code projects the states on free atoms' orbitals, made orthogonal by Löwdin's method, and our own script averages over energy, so counts and shares are approximate.", "A shell's centre is the mean energy of the middle 80% of its filled states, over all its element's atoms, and its marks are the means around their 10% and 90% points. Its count includes its share of the bonds, so a formally empty shell has one too.", "What a shell has below the lowest energy that is counted, as in the 2s bands of N, O and F, is left out, so its count can be short.", "In our tests against measurement (in arXiv:1505.05245 and arXiv:2007.11150), r²SCAN put the d states of Zn and Cd 1.6 to 3.2 eV too high.", "Energies are from the valence-band top, and states are counted down to −12 eV, or −17 for Zn 3d. A shell may have gaps between its marks, so its centre is a mean and needn't be a level. Weight in a distant band can pull a mark far out, and the centre too.", "The shares of the highest filled and the lowest empty state are means over any states that are degenerate with them. Those within 0.3 eV can differ, since a flatter band nearby can outweigh that state.", "The empty d shell of Sr is projected on for the shares, and not for the counts.", "The d shell of Sr is wide enough to take in part of the neighbours' states, so its weight in the filled states can be too high.", "The remaining notes are on the crystal's structure and ground state.", "The gap of a halide in r²SCAN is typically 25 to 35% too narrow, by our tests."], "caution": "Some of these results are doubtful; see the notes after them.", "values": {"filled_shells": {"Zn 3d": {"electrons_per_atom": 10.0, "centre_eV": -2.44, "lower_mark_eV": -3.9, "upper_mark_eV": -0.3}, "F 2p": {"electrons_per_atom": 5.8, "centre_eV": -1.85, "lower_mark_eV": -3.5, "upper_mark_eV": -0.6}}, "shares_within_0.3_eV_of_the_valence_band_top_percent": {"F 2p": 60, "Zn 3d": 39, "the rest": 1}, "shares_within_0.3_eV_of_the_conduction_band_bottom_percent": {"F 2p": 3, "the rest": 96}, "shares_of_the_highest_filled_state_percent": {"F 2p": 62, "Zn 3d": 37, "the rest": 1}, "shares_of_the_lowest_empty_state_percent": {"F 2p": 2, "the rest": 98}}, "structure": {"cell": {"a": 6.798, "b": 7.033, "c": 6.505}, "sites": [["Sr", "2a", 0, 0, 0], ["Mg", "4l", 0, 0.5, 0.2646], ["Zn", "2d", 0, 0, 0.5], ["F", "4i", 0, 0.3326, 0], ["F", "4j", 0, 0.3049, 0.5], ["F", "8o", 0.2128, 0, 0.2849]], "relaxed_in": "r²SCAN", "starting_structure": "a calculated one from the Alexandria database"}, "ground_state": {"method": "r²SCAN", "program": "our DFT code", "energy_above_hull_meV_per_atom": 92, "magnetic_order": "none"}, "notes_on_the_results": {"notes": ["The rest of the states lies in shells that aren't named, such as most elements' outer s, or in no orbital, as between the atoms. At the conduction-band bottom it is so large that the named shells are a poor description. Most metals' empty p shells aren't projected on, so their neighbours' counts and shares take in part of that weight."]}, "run_times": {"this_property": ["Our DFT code, r²SCAN single point with density of states, 2 runs (12 atoms, 100 k-points, 1,296-point k-mesh for the density of states): 12 to 14 s each on 16 vCPUs (AMD EPYC).", "Of these, the runs added for the analysis of the shells (methods run: r²SCAN) used 3.2 vCPU-minutes.", "Of these, the runs added for the analysis of the band edges (methods run: r²SCAN) used 3.7 vCPU-minutes.", "A calculation may also rest on runs that weren't added for it."]}}